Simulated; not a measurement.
{"film": "Mo", "face": "Mo(321)", "precursor": "Mo(CO)6", "co_reactants": ["O2", "H2"], "about": "A calculated cycle of thermal atomic layer deposition (ALD), in growth on one face of the film itself, so it says nothing of nucleation on another material. Its values are calculated, and use a measurement only where they say so. The precursor and the process may never have been tried, and volatility wasn't calculated. * marks an adsorbed species, (g) a gas and (s) a solid. Formulas show which atoms are joined, and no multiple bonds.", "caveat": "In rev-vdW-DF2's tests of this slab with Cl, CO and an adatom, a finer k-mesh than the energies' moved an energy of adsorption by up to 0.02 eV (0.9%), a wider cell (where the site was the same) by 0.010 eV (0.5%), and more held layers by 0.007 eV (0.4%), where the percentages are of those energies' mean size.", "series": ["Thermal ALD on Mo(321) with O2 and then H2, in which the metal's precursor changes", "Thermal ALD on Mo(321) from Mo(CO)6, in which the co-reactant changes", "Thermal ALD from Mo(CO)6 and O2 and then H2, in which the film or its face changes"], "conditions": "Mo(CO)6 at 10 Pa for 2 s, then O2 at 100 Pa for 10 s, then H2 at 100 Pa for 10 s, each followed by 5 s in vacuum.", "method": {"slab": "The slab was cut from the crystal at rev-vdW-DF2's lattice (a = 3.149 Å), and is 8.2 Å thick, with its lowest 45% of atoms held. It has narrow (110) terraces, between close-packed steps.", "dft": "Plane-wave PAW DFT in our DFT code. Each adsorbed fragment and each step was calculated alone on a slab about 11 to 14 Å wide. Learned potentials proposed poses and paths, and rev-vdW-DF2 gave the structures and the adsorbates' harmonic vibrations. r²SCAN+rVV10, optB88-vdW and RPBE are single points on those. optB88-vdW is close kin to rev-vdW-DF2, so their agreement shows little. RPBE has no dispersion, and can leave a molecule unbound on those structures, which acts as a false barrier to its landing, so its kinetics means little for bulky precursors.", "network": "The steps were listed by rule: the loss of each ligand, the scissions of small fragments, chosen transfers of H and of ligands, and the ways to volatile products. A step outside that list may be faster. A metal complex or silane that any of our cycles doses is taken only in the pose in which it lands, even where a step makes it on the face. Some have a form that is lower by 0.2 to about 2 eV, so such a step can be far too slow. No step here joins C* to C2*, which can matter. ", "rates": "Harmonic transition-state theory, on the adsorbates' own modes less a saddle's lowest, with those under 50 cm⁻¹ raised to that, and ideal gases with their full entropy. There's no tunnelling, and equivalent paths count once. Diffusion and a molecule's landing in its adsorbed state are assumed to have no barrier. An atom joins or leaves a solid, with no barrier, as a bare adatom. On a flat face a lone one usually lies well above the solid, so the last ligand may leave more easily at a real step or island. A metal atom can also do so with one of the face's O, as at a kink, and in a further run with one halogen. Either can give etching, which may or may not be real. Where DFT's layers of a compound film's own elements, or of Al or Zn, gather into islands, atoms also pass straight between those and the solids, which can speed etching as well as growth, though a step's values are a lone adatom's. Other atoms first have to leave theirs.", "simulation": "Our own mean-field rate equations, with 15 sites a nm² and nothing fitted to measurements, ran from the clean face for up to 100 cycles. Residues can go on building up for thousands, so even a growth that isn't marked as still changing may later fall, or stop. By-products never return, one with a metal, Si or B but no C or H leaves no faster than its vapour pressure in that functional allows (where it isn't also a reactant, and the calculated solids and 100 Pa of O2 can make it up; RPBE's is often many powers of ten above the others', and can give false etching), and the face keeps its structure. In a cycle, residues stay on top and block the face, and a solid that their chemical potentials favour is only noted. The precursor was also run by itself, on the steps that all its cycles on this face share, and once more with its metal's carbides, nitrides, oxides and phosphides free to grow and one atomic layer of the film within reach. Any carbon of its own can also become graphite, with no barrier, in a third such run, and in no other. In those three its own O, and its N except on a nitride, are crowded as its other fragments are. No other solid has a surface of its own, so the model can miss the growth of an oxide that ends a real window. The cycles ended sooner only where they repeated exactly, or were very slow to integrate. Any others are marked as still changing if their deposit varied by over 5% plus 0.005 atoms a nm² in the last 30, unless they swing. A swing's mean can depend on the time steps. Bare foreign adatoms that are under 1e-20 a site name no solid, unless the face also holds islands of them, or bare carbon chains.", "crowding": "A fragment's binding weakens as in DFT's layers of it, or of one with the same two or more atoms other than H, and steeply beyond the densest, which a small cell can make too sharp for a large ligand. Any other, and NH3, is raised by the layer's spreading pressure times its van der Waals footprint, and if it's volatile by at most its binding. Any attraction in DFT's layers is left out, unless single atoms gather into islands. A gas with a calculated vapour pressure counts as volatile above 1e-4 Pa, a sharp switch that can itself start or stop the growth. Only this cycle's own layers lend their curves, so another cycle on this face may crowd the same fragment differently. A molecule that may lie on top of the layer takes almost no room, so one that evaporates slowly can pile up past a layer. A metal complex's saddle is raised as its reactants are, and any other by the mean of its two sides. There are no hydrogen bonds between unlike species, so NH3 and H2O are hindered too much. In 5678 of our rev-vdW-DF2 calculations of a fragment or a saddle in a layer of another, made after this rule was chosen, the mean rise was 0.52 eV, and 0.80 eV by this rule, whose mean error was 0.50 eV (77% of the rises' mean size). 40% of those layers were of O, CO, Cl or F, and 75% on pure metals. A full layer can jam, since a step's products need their whole size in it, which can give a false lack of growth. Growth can be very sensitive to those sizes: making one residue 7% smaller cut one cycle's a hundredfold, and giving fragments that differ only in H their own sizes, in place of one, moved some onsets by over 200 K, in several functionals alike. The model also assumes that H crowds only H, that bare metal atoms crowd only each other, that a co-reactant's own O, N, halogen, Si, B, Al or Zn species crowd only each other (but for O beside a halide or oxide precursor), and that all the rest crowd each other. In DFT's layers those groups do crowd each other. The assumption stands in for a real layer's defects and for reactions on top of it, so the groups' amounts can add up to more than a real face holds. One further run has a single group."}, "checks_against_measurements": ["This model missed our pass mark against published processes (70% of each outcome right, and temperatures within 50 K, better than guessing their median and 75% in order). So did an earlier version, whose cases guided its changes. It ran at its own doses, on flat faces, and is fitted to no case, but wasn't built blind to any. Growth counted, self-limited or not, at any temperature that the paper tried, unless one foreign solid stayed favoured. The figures are rev-vdW-DF2's. Its new cases are too few for a pass. Of 6 processes that grew the metal, it grew it in 3, but all of those are just old cases with one more dose. In 6 that grew an oxide or a nitride, it grew no metal, but nothing else either. For 7 precursors, its temperatures of decomposition were a mean 219 K from the published ones (42% of the absolute temperature; +162 K with its sign), or 120 K (23%; +40 K) if their carbon can become graphite, against 85 K for guessing their median. Many of the published ones are only upper bounds, and one is disputed. On the old cases, which are no test of the changes, it grew the metal in 19 of the 24 that did (RPBE in 4, and rev-vdW-DF2 in 2 if every adsorbate crowds every other), and wrongly in 3 of the 11 that didn't. It was off by 78 K (16%; +58 K) in 18 lowest reported temperatures of growth, against 47 K for guessing, and by 267 K (50%; +255 K) in 8 of decomposition, or 126 K (24%; +37 K) with graphite, against 86 K. Temperatures outside 50 to 650 °C count as those ends, and without graphite 9 of the 15 precursors didn't decompose below 650 °C. Most of the processes that grew the metal burn the ligands of Ru, Rh or Ir, and none confirms the model's growth from a chloride, or of a silicide or an aluminide.", "Against the tabulated enthalpies of 26 whole reactions of 12 precursors (halides, carbonyls and RuO₄), for each molecule of precursor, the mean absolute error was 1.57 eV (47% of the mean size) in rev-vdW-DF2, 1.59 (47%) in r²SCAN+rVV10, 1.94 (57%) in optB88-vdW and 1.76 (52%) in RPBE. Every one was too far uphill in every method, so the methods' spread doesn't show this error. VASP repeated three of them in all but RPBE, and was a further 0.05 to 0.36 eV uphill (2% to 13% of the error). In rev-vdW-DF2, 93 differences between them of over 0.3 eV (5.1 on average) were 15% off, and 95% had the right sign. So rev-vdW-DF2 missed our pass mark (0.5 eV and 15%). For 3 that burn two precursors' ligands, the mean absolute error was 5.53 eV (8.9% of the mean size) in rev-vdW-DF2, 4.46 (7.1%) in r²SCAN+rVV10, 5.67 (9.1%) in optB88-vdW and 4.88 (7.8%) in RPBE. So rev-vdW-DF2 missed our pass mark (the same).", "Against 15 barriers of small molecules on Ru, Rh, Ir and NiAl, derived from measurements (three are those of functionals that match molecular beams, one of them RPBE), the mean absolute error was 0.41 eV (46% of the mean size) in rev-vdW-DF2, 0.50 (55%) in r²SCAN+rVV10, 0.35 (39%) in optB88-vdW and 0.16 (18%) in RPBE. On average rev-vdW-DF2 put the 7 from the gas 0.56 eV (77%) too low, the 5 splittings on the surface 0.29 eV (31%) too low and the 3 recombinations 0.28 eV (22%) too high. In rev-vdW-DF2, 29 differences between them of over 0.2 eV (0.87 on average) were 58% off, and 86% had the right sign. So rev-vdW-DF2 missed our pass mark (0.2 eV and 25%, with differences under 50% off and 85% right in sign). RPBE met it. Trends between faces are barely tested. No measured case had a halogen, a precursor or a large ligand, or was on Mo or a silicide.", "Against 9 binding energies of H, O and small molecules on Ru, Rh and Ir, derived from measurements, the mean absolute error was 0.33 eV (29% of the mean size) in rev-vdW-DF2, 0.49 (43%) in r²SCAN+rVV10, 0.33 (29%) in optB88-vdW and 0.29 (25%) in RPBE. In rev-vdW-DF2, all of them were too strong. RPBE's error is mostly that of NH₃ and two alkanes, which it binds too weakly or not at all. In rev-vdW-DF2, 7 differences between them of over 0.2 eV (0.61 on average) were 25% off, and 100% had the right sign. So rev-vdW-DF2 missed our pass mark (0.2 eV and 25%, with differences under 50% off and 85% right in sign). Trends between faces are barely tested. No measured case had a halogen, a precursor or a large ligand, or was on Mo or a compound."], "this_network": {"fragments": 46, "steps": {"with a saddle": 84, "with no saddle on their lowest proposed path": 2}, "layers": 10}, "how_steps_are_given": "Each functional's list is the reaction energy and the barrier (electronic, in eV), and log10 of the rate constant per second at 200, 300 and 400 °C. All are for the bare face, and count from reactants that lie apart, so crowding changes them. A rate is the constant times each reactant's coverage, and a landing's is for one site at its dose's pressure. The bonds and the prefactor are rev-vdW-DF2's, and the prefactor goes with the electronic barrier at 300 °C. The lists of fastest steps rank only scissions, chosen transfers and desorption, and not additions or most other reverse steps, which may be faster.", "cycle": {"simulation": "rev-vdW-DF2's at 100 °C", "outcome": "self-limited growth, with solid MoO2 favoured", "its last cycle's balance for each Mo atom, to two figures, without traces but with side reactions, which an endless supply of gas can make huge": "Mo(CO)6(g) + 2 O2(g) → Mo(s) + 4 CO2(g) + 2 CO(g)", "route": "One closed route along that cycle's net flows, for one unit of Mo. Others run beside it, so its net reaction needn't be the balance. On balance this route takes up no H2.", "net": {"reaction": "Mo(CO)6(g) + 3 O2(g) → Mo(s) + 6 CO2(g)", "electronic energy, and free energy at 200, 300 and 400 °C with each gas at 1 bar, in eV": {"rev-vdW-DF2": [-14.09, -14.76, -14.92, -15.09], "r²SCAN+rVV10": [-14.12, -14.79, -14.96, -15.12], "optB88-vdW": [-13.81, -14.48, -14.65, -14.81], "RPBE": [-13.82, -14.49, -14.65, -14.82]}, "agreement": "The functionals agree on the sign at 300 °C, where they differ by up to 0.31 eV, or 2% of its mean size.", "by_other_methods": {"about": "Enthalpy at 298 K, partly from measurement. The gases and the solid's free atoms are in each method, in Gaussians, with rev-vdW-DF2's vibrations. The atoms condense by their elements' measured enthalpies of sublimation (CRC Handbook, 2000), and a compound forms from its elements in rev-vdW-DF2. It has no spin–orbit coupling, whose lowering of a heavy atom would put deposition further downhill. No rate or simulation uses it. Against the tabulated enthalpies of 12 reductions of gaseous halides and oxides by H₂, the mean absolute error was 0.46 eV (20% of the mean size) in ωB97M-V, 0.55 (23%) in ωB97M(2) and 0.35 (15%) in CCSD(T). So ωB97M-V missed our pass mark (0.5 eV and 15%). On the 26 reactions by which the slabs' methods were checked, the mean absolute error was 0.72 eV (21% of the mean size) in ωB97M-V, 0.85 (25%) in ωB97M(2) and 0.32 (9.4%) in CCSD(T). On the 3 that burn ligands, the mean absolute error was 1.68 eV (2.7% of the mean size) in ωB97M-V, 1.68 (2.7%) in ωB97M(2) and 0.32 (2.1%) in CCSD(T) (on the 1 that gave a value). No scored case had Rh or Ir.", "enthalpy_at_25_°C_eV": {"CCSD(T)": -14.7, "ωB97M-V": -15.16, "ωB97M(2)": -14.39}}}, "doses": [{"dose": "Mo(CO)6", "sum": "Mo(CO)6(g) + 2 O* → Mo(CO)4* + 2 CO2(g)", "steps": [{"step": "Mo(CO)6(g) → Mo(CO)6*", "rev-vdW-DF2": [-5.35, 0.0, 3.7, 3.7, 3.6], "r²SCAN+rVV10": [-5.97, 0.0, 3.7, 3.7, 3.6], "optB88-vdW": [-4.94, 0.0, 3.7, 3.7, 3.6], "RPBE": [-2.4, 0.0, 3.7, 3.7, 3.6]}, {"step": "Mo(CO)6* → Mo(CO)5* + CO*", "rev-vdW-DF2": [-1.11, 0.02, 12.4, 12.5, 12.5], "r²SCAN+rVV10": [-1.24, 0.0, 12.7, 12.7, 12.7], "optB88-vdW": [-0.99, 0.02, 12.4, 12.4, 12.5], "RPBE": [-0.91, 0.01, 12.5, 12.5, 12.5], "bonds_at_the_saddle": "Mo–C 2.39 Å", "log10_prefactor": 12.6}, {"step": "Mo(CO)5* → Mo(CO)4* + CO*", "rev-vdW-DF2": [-1.05, 0.18, 10.7, 11.1, 11.4], "r²SCAN+rVV10": [-1.3, 0.07, 11.9, 12.1, 12.2], "optB88-vdW": [-1.03, 0.1, 11.6, 11.9, 12.0], "RPBE": [-1.04, 0.0, 13.0, 13.1, 13.1], "bonds_at_the_saddle": "Mo–C 2.71 Å", "log10_prefactor": 12.7}, {"step": "CO* + O* → CO2*", "times": "2", "rev-vdW-DF2": [1.21, 1.62, -5.1, -2.0, 0.1], "r²SCAN+rVV10": [1.28, 1.73, -6.2, -3.0, -0.7], "optB88-vdW": [1.2, 1.6, -4.9, -1.9, 0.2], "RPBE": [1.24, 1.69, -5.8, -2.6, -0.4], "bonds_at_the_saddle": "C–O 1.65 Å", "log10_prefactor": 12.2}, {"step": "CO2* → CO2(g)", "times": "2", "rev-vdW-DF2": [2.07, 2.07, -5.6, -1.8, 0.9], "r²SCAN+rVV10": [2.34, 2.34, -8.4, -4.1, -1.1], "optB88-vdW": [2.05, 2.05, -5.3, -1.5, 1.1], "RPBE": [1.08, 1.08, 5.0, 7.0, 8.3], "log10_prefactor": 16.5}]}, {"dose": "O2", "sum": "Mo(CO)4* + 3 O2(g) → Mo(s) + 4 CO2(g) + 2 O*", "steps": [{"step": "Mo(CO)4* → Mo(CO)3* + CO*", "rev-vdW-DF2": [-0.54, 0.51, 6.9, 7.8, 8.5], "r²SCAN+rVV10": [0.49, 7.1, 8.0, 8.6], "optB88-vdW": [-0.45, 0.56, 6.4, 7.4, 8.1], "RPBE": [-0.28, 0.71, 4.8, 6.1, 7.0], "bonds_at_the_saddle": "Mo–C 2.82 Å", "log10_prefactor": 12.3}, {"step": "Mo(CO)3* → Mo(CO)2* + CO*", "rev-vdW-DF2": [-0.2, 0.42, 8.6, 9.4, 9.9], "r²SCAN+rVV10": [-0.15, 0.44, 8.3, 9.2, 9.8], "optB88-vdW": [-0.19, 0.4, 8.8, 9.5, 10.1], "RPBE": [-0.29, 0.35, 9.3, 10.0, 10.4], "bonds_at_the_saddle": "Mo–C 3.01 Å", "log10_prefactor": 13.0}, {"step": "Mo(CO)2* → Mo(CO)* + CO*", "rev-vdW-DF2": [0.27, 5.7, 6.9, 7.8], "r²SCAN+rVV10": [0.29, 0.67, 5.5, 6.8, 7.6], "optB88-vdW": [0.29, 0.62, 6.0, 7.2, 8.0], "RPBE": [0.34, 0.6, 6.2, 7.3, 8.1], "bonds_at_the_saddle": "Mo–C 2.92 Å", "log10_prefactor": 12.6}, {"step": "Mo(CO)* → Mo* + CO*", "rev-vdW-DF2": [0.22, 0.49, 8.0, 9.0, 9.7], "r²SCAN+rVV10": [0.35, 0.66, 6.2, 7.5, 8.4], "optB88-vdW": [0.16, 0.35, 9.5, 10.2, 10.7], "RPBE": [0.07, 0.07, 12.4, 12.6, 12.8], "bonds_at_the_saddle": "Mo–C 2.79 Å", "log10_prefactor": 13.3}, {"step": "O2(g) → O2*", "times": "3", "rev-vdW-DF2": [-3.82, 0.0, 5.2, 5.1, 5.1], "r²SCAN+rVV10": [-3.92, 0.0, 5.2, 5.1, 5.1], "optB88-vdW": [-3.86, 0.0, 5.2, 5.1, 5.1], "RPBE": [-3.13, 0.0, 5.2, 5.1, 5.1]}, {"step": "O2* → 2 O*, with no saddle by assumption", "times": "3", "note": "Many starts of O2* fell apart as they relaxed on the learned potential PET-MAD, so the simulation lets it split and rejoin with no saddle, beside any path that has one. DFT didn't test that.", "reaction_energy_eV": {"rev-vdW-DF2": -4.68, "r²SCAN+rVV10": -4.94, "optB88-vdW": -4.68, "RPBE": -4.44}}, {"step": "CO* + O* → CO2*", "times": "4", "values": "as above"}, {"step": "CO2* → CO2(g)", "times": "4", "values": "as above"}, {"step": "Mo* → Mo(s)", "reaction_energy_eV": {"rev-vdW-DF2": -0.52, "r²SCAN+rVV10": -0.58, "optB88-vdW": -0.5, "RPBE": -0.5}}]}]}, "competing_reactions": {"fastest_steps_of_each_reactant_and_ligand": {"Mo(CO)6*": [{"step": "Mo(CO)6* → Mo(CO)5* + CO*", "values": "as above"}, {"step": "Mo(CO)6* + O* → Mo(CO)5* + CO2*", "rev-vdW-DF2": [0.1, -11.7, -7.5, -4.5], "r²SCAN+rVV10": [0.04, -11.7, -7.5, -4.5], "optB88-vdW": [0.21, 2.17, -10.9, -6.8, -3.9], "RPBE": [0.33, 2.27, -11.9, -7.6, -4.6], "bonds_at_the_saddle": "Mo–C 3.39 Å, C–O 1.69 Å", "log10_prefactor": 12.3}, {"step": "Mo(CO)6* → Mo(CO)6(g)", "rev-vdW-DF2": [5.35, 5.35, -37.9, -27.8, -20.7], "r²SCAN+rVV10": [5.97, 5.97, -44.5, -33.2, -25.3], "optB88-vdW": [4.94, 4.94, -33.5, -24.2, -17.7], "RPBE": [2.4, 2.4, -6.5, -1.9, 1.3], "log10_prefactor": 19.3}], "O2*": [{"step": "O2* → 2 O*", "note": "Its lowest proposed path had no saddle. Any further barrier is the height of a pose on that path over the lowest one.", "rev-vdW-DF2": [-4.68, 0.0, 13.0, 13.1, 13.1], "r²SCAN+rVV10": [-4.94, 0.0, 13.0, 13.1, 13.1], "optB88-vdW": [-4.68, 0.0, 13.0, 13.1, 13.1], "RPBE": [-4.44, 0.0, 13.0, 13.1, 13.1], "log10_prefactor": 13.1}, {"step": "O2* → O2(g)", "rev-vdW-DF2": [3.82, 3.82, -23.7, -16.7, -11.8], "r²SCAN+rVV10": [3.92, 3.92, -24.7, -17.6, -12.6], "optB88-vdW": [3.86, 3.86, -24.1, -17.1, -12.1], "RPBE": [3.13, 3.13, -16.4, -10.7, -6.7], "log10_prefactor": 16.9}], "H2*": [{"step": "H2* → 2 H*", "rev-vdW-DF2": [-1.09, 0.04, 13.0, 13.1, 13.1], "r²SCAN+rVV10": [-1.22, 0.01, 13.0, 13.1, 13.1], "optB88-vdW": [-1.1, 0.05, 13.0, 13.1, 13.1], "RPBE": [-1.1, 0.03, 13.0, 13.1, 13.1], "bonds_at_the_saddle": "H–H 1.11 Å", "log10_prefactor": 13.4}, {"step": "H2* → H2(g)", "rev-vdW-DF2": [0.44, 0.44, 10.3, 11.0, 11.5], "r²SCAN+rVV10": [0.57, 0.57, 8.9, 9.9, 10.5], "optB88-vdW": [0.41, 0.41, 10.6, 11.3, 11.8], "RPBE": [0.27, 0.27, 12.1, 12.5, 12.8], "log10_prefactor": 14.9}], "CO*": [{"step": "CO* → C* + O*", "rev-vdW-DF2": [-1.35, 0.55, 7.0, 7.9, 8.6], "r²SCAN+rVV10": [-1.5, 0.56, 6.8, 7.8, 8.5], "optB88-vdW": [-1.36, 0.54, 7.1, 8.0, 8.7], "RPBE": [-1.21, 0.62, 6.2, 7.3, 8.1], "bonds_at_the_saddle": "C–O 1.81 Å", "log10_prefactor": 12.8}, {"step": "CO* → CO(g)", "rev-vdW-DF2": [2.23, 2.23, -7.3, -3.2, -0.4], "r²SCAN+rVV10": [2.42, 2.42, -9.3, -4.9, -1.8], "optB88-vdW": [2.12, 2.12, -6.1, -2.3, 0.4], "RPBE": [1.59, 1.59, -0.5, 2.4, 4.4], "log10_prefactor": 16.4}]}, "the_precursor_alone": {"about": "One dose and purge of the precursor on the clean face at 400 °C, in rev-vdW-DF2's simulation.", "gases_given_off_less_taken_up_per_nm2": {"CO(g)": 16000, "Mo(CO)6(g)": -2700, "CO2(g)": 0.024}, "left_on_each_nm2": {"O*": 5.4, "C*": 4.0, "C2*": 0.72}, "one_of_its_routes": "Mo(CO)6(g) → Mo(s) + 6 CO(g)", "steps": [{"step": "Mo(CO)6(g) → Mo(CO)6*", "values": "as above"}, {"step": "Mo(CO)6* → Mo(CO)5* + CO*", "values": "as above"}, {"step": "Mo(CO)5* → Mo(CO)4* + CO*", "values": "as above"}, {"step": "Mo(CO)4* → Mo(CO)3* + CO*", "values": "as above"}, {"step": "Mo(CO)3* → Mo(CO)2* + CO*", "values": "as above"}, {"step": "Mo(CO)2* → Mo(CO)* + CO*", "values": "as above"}, {"step": "Mo(CO)* → Mo* + CO*", "values": "as above"}, {"step": "CO* → CO(g)", "times": "6", "values": "as above"}, {"step": "Mo* → Mo(s)", "values": "as above"}]}, "by_thermodynamics": {"about": "Each reactant's most favourable overall reaction by itself or with the film, whatever its rate, among the calculated solids and this network's gases, by rev-vdW-DF2's free energy at 300 °C.", "Mo(CO)6": {"reaction": "14 Mo(s) + Mo(CO)6(g) → 6 Mo2C(s) + 3 MoO2(s)", "electronic energy, and free energy at 200, 300 and 400 °C with each gas at 1 bar, in eV": {"rev-vdW-DF2": [-12.88, -11.18, -10.78, -10.4], "r²SCAN+rVV10": [-13.41, -11.72, -11.31, -10.93], "optB88-vdW": [-13.02, -11.33, -10.93, -10.54], "RPBE": [-7.84, -6.15, -5.75, -5.36]}, "agreement": "The functionals agree on the sign at 300 °C, where they differ by up to 5.56 eV, or 57% of its mean size."}, "O2": {"reaction": "Mo(s) + O2(g) → MoO2(s)", "electronic energy, and free energy at 200, 300 and 400 °C with each gas at 1 bar, in eV": {"rev-vdW-DF2": [-6.27, -5.32, -5.13, -4.94], "r²SCAN+rVV10": [-6.48, -5.53, -5.34, -5.15], "optB88-vdW": [-6.56, -5.61, -5.42, -5.23], "RPBE": [-5.19, -4.23, -4.04, -3.86]}, "agreement": "The functionals agree on the sign at 300 °C, where they differ by up to 1.38 eV, or 28% of its mean size."}, "H2": "none"}, "decomposition_in_the_gas": {"method": "Single points in Gaussian bases in our DFT code, on PBE0-D3(BJ) structures, for the single steps that a search with the learned potential OrbMol-v2 found likeliest. Saddles have transition-state theory's rates, and bonds that break without one a ceiling, from rejoining at every collision. The rates are for 10 Pa of the vapour in 100 Pa of N2, and are forward ones alone, so less is lost where the products rejoin. Surfaces, chains and routes of several steps aren't counted, and can be far faster. Against 5 measured rates of silanes' and aluminium alkyls' eliminations at high pressure, the rates were off by a mean factor of 18.1 in ωB97M-V, 19.8 in PBE0-D3(BJ) and 86.0 in r²SCAN-D4. As free-energy barriers, in ωB97M-V, 8 differences between them of over 0.2 eV (0.68 on average) were 29% off, and 100% had the right sign. So ωB97M-V missed our pass mark (tenfold, with differences under 50% off and 85% right in sign). No transition metal's rate was checked, nor the slowing at low pressure. These rates aren't in the simulation.", "Mo(CO)6": {"fastest_at_400_°C": "Mo(CO)6 → Mo(CO)5 + CO", "log10 of a ceiling on the calculated channels' forward rate per second at 200, 300 and 400 °C": {"ωB97M-V": [1.6, 4.4, 5.6], "PBE0-D3(BJ)": [0.0, 3.2, 5.1], "r²SCAN-D4": [0.0, 3.2, 5.1], "ωB97M(2)": [0.3, 3.5, 5.2], "CCSD(T)": [1.2, 4.1, 5.5]}}, "O2": {"fastest_at_400_°C": "O2 → 2 O", "log10 of a ceiling on the calculated channels' forward rate per second at 200, 300 and 400 °C": {"ωB97M-V": [-48.3, -38.7, -32.0], "PBE0-D3(BJ)": [-49.1, -39.4, -32.5], "r²SCAN-D4": [-51.4, -41.2, -34.1], "ωB97M(2)": [-47.9, -38.4, -31.7], "CCSD(T)": [-45.8, -36.6, -30.2]}}, "H2": {"fastest_at_400_°C": "H2 → 2 H", "log10 of a ceiling on the calculated channels' forward rate per second at 200, 300 and 400 °C": {"ωB97M-V": [-39.8, -31.6, -25.8], "PBE0-D3(BJ)": [-38.0, -30.1, -24.5], "r²SCAN-D4": [-39.4, -31.3, -25.6], "ωB97M(2)": [-39.8, -31.6, -25.8], "CCSD(T)": [-40.2, -31.9, -26.1]}}}}, "simulated_growth": {"about": "Simulated every 25 °C. Growth is the metal's atoms a nm² in the last cycle, and counts from 0.15. It's unlimited, as in chemical vapour deposition, if it's over 30 or if a dose of the precursor by itself still deposits over a quarter as much after 200 to 1,900 s of it, on the shared steps, which lack any traps or routes that this cycle's add. That deposit may then still be changing, by tenfold or more. What one reactant deposits otherwise is named at about that share, and etching is a net loss of the metal. Such rates assume an endless supply of gas. Self-limited growth needn't be saturated, since the cycle may clear the residues that stop a reactant by itself. A window is where growth is self-limited, the metal's share of the deposit is within 9 at.% of the film's, the precursor doesn't go on depositing with its residues, and no foreign solid is named. One is named only if it's favoured at the end of every dose (in unlimited growth, of the precursor's), among the elements and the incomplete set of compounds, nearly all binary, that were calculated. The face also has to hold over one atom a nm² of each of its foreign elements, even if only in whole ligands, so a solid may be favoured within a window too. Of several, the one that gains most for each of its atoms is named, though another may be more stable. Wherever growth passed those tests as self-limited, up to five cycles were also run with the precursor's dose 100 times as long, and likewise with that of any co-reactant with Al or Zn. The precursor's part of a deposit is its metal, and that co-reactant's is all the rest. Unless that part was then under 4.5 atoms a nm², or under 7.5 times the usual growth, whole runs followed with the dose 10 and 100 times as long, and one that swings gives its mean. A rise from one length to the next is steep if each usual dose's length adds over 0.15 atoms a nm², and over a quarter of the usual growth. Growth doesn't count as self-limited where that part passes 45 atoms a nm² (80 for the precursor on a metal, with a co-reactant of Si or B, or with one of Al or Zn where the precursor alone deposits under 0.15) with or after a steep rise, even if it then levels off. Where the hundredfold dose gave under 45, but over 13.5 and over 22.5 times the usual growth, a dose 1,000 times as long was run too, which counts only if its own rise is steep. All those runs start from the clean face, which a longer dose can poison sooner, so a rise can be missed. The amounts are given up to 400 °C, and not for the further runs. All four functionals put every checked deposition from a halide, a carbonyl or RuO4 too far uphill, by about half of its enthalpy's mean size, so a lack of growth, or etching, may be false even where they agree.", "doubt": "In the model all sites are alike, and each fragment and top has the best place that was found, so on this face every site can act as the step's edge, and the terraces have no paths of their own. The precursor's carbon has no sink in the model's main runs, so any that stays shuts the face, and limits the growth by assumption. A lack of deposition by the precursor alone, or a window's upper end, is therefore no sign that it's stable. In the other limit, if its carbon can also become graphite with no barrier, which may be too easy, the precursor alone first goes on depositing at 100 °C in rev-vdW-DF2. Only bare C atoms and chains become graphite, so any other fragments can jam the face, and delay that by over 100 K. MoO3 leaves as fast as its vapour pressure in the model allows at 300 to 375 °C in RPBE. That rate is an upper bound, and the pressure can be several powers of ten off, so any etching, onset or end of growth there is unsure. Near or below the simulated amounts of C* and O*, DFT's layers rebuild the face or react, so their saturation is unsure, and a real face may go on reacting.", "rev-vdW-DF2": {"outcomes": {"50 to 100 °C": "self-limited growth, with solid MoO2 favoured", "125 to 150 °C": "growth, with solid MoO2 favoured; the deposit rises steeply with a longer dose of Mo(CO)6, to several layers", "175 to 200 °C": "unlimited growth, with solid MoO2 favoured", "225 °C": "unlimited growth, with solid MoC favoured", "250 to 650 °C": "unlimited growth, with solid C favoured"}, "°C": [100, 150, 200, 250, 300, 350, 400], "Mo in a cycle": [2.7, 16, 420, 6300, 52000, 18000, 16000], "Mo from the precursor alone, with no sink for its carbon": [0.24, 1.0, 1.3, 24, 130, 520, 1500], "the same if its residues can form solids": [0.24, 2.9, 0.42, 0.23, 0.17, 0.13, 0.099], "Mo from the precursor alone, if its residues can form solids, and its carbon graphite, with no barrier": [0.24, 2.9, 0.42, 0.23, 0.17, 0.13, 0.099], "atoms a nm² in a cycle with longer doses of Mo(CO)6": {"100 °C": {"times as long": [1, 10, 100], "Mo": [2.7, 4.4, 21]}, "125 °C": {"times as long": [1, 10, 100], "Mo": [4.4, 21, 180]}, "150 °C": {"times as long": [1, 10, 100], "Mo": [16, 140, 1400]}}, "C left in broken ligands by its first dose": [1.9, 5.9, 6.0, 6.3, 6.0, 5.8, 5.4]}, "r²SCAN+rVV10": {"outcomes": {"50 to 125 °C": "self-limited growth, with solid MoO2 favoured", "150 °C": "self-limited growth, with solid MoO2 favoured; the precursor by itself deposits more if its residues can form Mo2C", "175 to 200 °C": "growth, with solid MoO2 favoured; the deposit rises steeply with a longer dose of Mo(CO)6, to several layers; the precursor by itself deposits more if its residues can form Mo2C", "225 °C": "unlimited growth, with solid MoO2 favoured; the precursor by itself deposits more if its residues can form Mo2C", "250 °C": "unlimited growth, with solid MoO2 favoured", "275 to 650 °C": "unlimited growth, with solid C favoured"}, "°C": [100, 150, 200, 250, 300, 350, 400], "Mo in a cycle": [2.5, 3.0, 23, 420, 5000, 37000, 36000], "Mo from the precursor alone, with no sink for its carbon": [0.009, 0.44, 0.4, 2.2, 38, 220, 730], "the same if its residues can form solids": [0.0077, 1.3, 14, 12, 3.7, 1.3, 0.57], "Mo from the precursor alone, if its residues can form solids, and its carbon graphite, with no barrier": [0.0077, 1.3, 14, 12, 3.7, 1.3, 0.57], "atoms a nm² in a cycle with longer doses of Mo(CO)6": {"150 °C": {"times as long": [1, 10, 100], "Mo": [3.0, 7.4, 52]}, "175 °C": {"times as long": [1, 10, 100], "Mo": [6.0, 38, 350]}, "200 °C": {"times as long": [1, 10, 100], "Mo": [23, 210, 2100]}}, "C left in broken ligands by its first dose": [1.4, 2.5, 5.7, 5.8, 6.4, 6.3, 6.1]}, "optB88-vdW": {"outcomes": {"50 to 75 °C": "self-limited growth, with solid MoO2 favoured", "100 °C": "self-limited growth, with solid MoO2 favoured; the precursor by itself deposits more if its residues can form MoO2", "125 °C": "growth, with solid MoO2 favoured; the deposit rises steeply with a longer dose of Mo(CO)6, to several layers; the precursor by itself deposits more if its residues can form Mo2C", "150 to 175 °C": "unlimited growth, with solid MoO2 favoured; the precursor by itself deposits more if its residues can form Mo2C", "200 °C": "unlimited growth, with solid MoC favoured; the precursor by itself deposits more if its residues can form Mo2C", "225 to 650 °C": "unlimited growth, with solid C favoured"}, "°C": [100, 150, 200, 250, 300, 350, 400], "Mo in a cycle": [3.1, 42, 1100, 16000, 50000, 3300, 7500], "Mo from the precursor alone, with no sink for its carbon": [0.2, 0.27, 0.37, 10, 74, 300, 1300], "the same if its residues can form solids": [1.7, 35, 630, 320, 73, 20, 7.2], "Mo from the precursor alone, if its residues can form solids, and its carbon graphite, with no barrier": [1.7, 35, 630, 320, 73, 20, 7.2], "atoms a nm² in a cycle with longer doses of Mo(CO)6": {"100 °C": {"times as long": [1, 10, 100], "Mo": [3.1, 8.3, 60]}, "125 °C": {"times as long": [1, 10, 100], "Mo": [8.0, 57, 550]}}, "C left in broken ligands by its first dose": [2.2, 5.7, 6.4, 6.1, 5.9, 5.9, 5.3]}, "RPBE": {"outcomes": {"50 °C": "self-limited growth, with solid Mo4O11 favoured; the precursor by itself deposits more if its residues can form Mo2C", "75 °C": "unlimited growth, with solid C favoured; the precursor by itself deposits more if its residues can form Mo2C", "100 °C": "unlimited growth; the precursor by itself deposits more if its residues can form Mo2C", "125 °C": "unlimited growth", "150 to 200 °C": "unlimited growth, with solid Mo4O11 favoured", "225 to 650 °C": "unlimited growth, with solid Mo2C favoured"}, "°C": [100, 150, 200, 250, 300, 350, 400], "Mo in a cycle": [350, 12000, 150000, 60000, 14000, 6200, 25000], "Mo from the precursor alone, with no sink for its carbon": [12, 1.1, 1.1, 13, 98, 250, 370], "the same if its residues can form solids": [140, 7.6, 4.2, 2.7, 2.0, 1.6, 1.7], "Mo from the precursor alone, if its residues can form solids, and its carbon graphite, with no barrier": [140, 7.6, 4.2, 2.7, 2.0, 1.6, 1.7], "C left in broken ligands by its first dose": [3.9, 3.8, 5.0, 4.9, 4.8, 4.5, 3.7]}, "rev-vdW-DF2, if every adsorbate crowds every other": {"50 to 75 °C": "no growth of Mo, with solid MoO2 favoured", "100 °C": "no growth of Mo, with solid C favoured", "125 to 150 °C": "no growth of Mo, with solid C favoured; the precursor by itself deposits more if its residues can form Mo2C", "175 to 250 °C": "no growth of Mo, with solid C favoured", "275 to 650 °C": "no growth of Mo, with solid MoO2 favoured"}}, "one_simulated_cycle": {"about": "Cycle 4 of rev-vdW-DF2's simulation at 100 °C, on each nm². Only the largest amounts are given.", "doses": [{"dose": "Mo(CO)6", "gases_given_off_less_taken_up": {"CO2(g)": 9.2, "CO(g)": 5.6, "Mo(CO)6(g)": -2.7, "H2(g)": 0.17}, "left_after_its_purge": {"O*": 11, "H*": 10, "CO2*": 1.9, "MoO3*": 1.4, "Mo(CO)4*": 1.1, "Mo(CO)2*": 0.68}}, {"dose": "O2", "gases_given_off_less_taken_up": {"O2(g)": -5.4, "CO2(g)": 1.6, "H2(g)": 0.21}, "left_after_its_purge": {"O*": 15, "H*": 9.7, "CO2*": 6.7, "MoO3*": 1.4}}, {"dose": "H2", "gases_given_off_less_taken_up": {"H2(g)": -0.37}, "left_after_its_purge": {"O*": 15, "H*": 10, "CO2*": 6.7, "MoO3*": 1.4}}]}, "simulated_window_up_to_400_°C": {"rev-vdW-DF2": "none", "r²SCAN+rVV10": "none", "optB88-vdW": "none", "RPBE": "none", "agreement": "No functional has one.", "rev-vdW-DF2, if every adsorbate crowds every other": "none", "self-limited growth, without the window's other conditions": {"rev-vdW-DF2": "50 to 100 °C", "r²SCAN+rVV10": "50 to 150 °C", "optB88-vdW": "50 to 100 °C", "RPBE": "50 °C"}}}